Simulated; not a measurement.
{"formula": "Tl2CrZr2Se6", "space_group": "C2/m", "property": "effective masses", "method": {"name": "r²SCAN+rVV10 without spin–orbit coupling or phonons, as the bare bands' conductivity masses, averaged over each edge's carriers at 300 K", "program": "The DFT code and BoltzTraP2 26.3.1", "known_error": "Our tests don't cover masses that fail their checks, or that are from a gap under 0.1 eV."}, "notes": ["Carrier masses, by BoltzTraP2 on the DFT code's bands in r²SCAN+rVV10 without spin–orbit coupling, whose gap is 0.09 eV. They are averaged over the carriers in all of a band edge's valleys at 300 K, with one relaxation time. The figures in these notes are only a guide, and aren't given as values.", "The remaining notes are on the crystal's structure and ground state.", "r²SCAN+rVV10 can choose the wrong magnetic order, or give one to a crystal that really has none."], "caution": "Some of these results are doubtful; see the notes after them.", "structure": {"cell": {"a": 6.609, "b": 11.465, "c": 8.077, "beta": 105.85}, "sites": [["Tl", "4g", 0, 0.1669, 0], ["Cr", "2c", 0, 0, 0.5], ["Zr", "4h", 0, 0.3283, 0.5], ["Se", "4i", 0.2603, 0, 0.311], ["Se", "8j", 0.2384, 0.1633, 0.7006]], "relaxed_in": "r²SCAN+rVV10", "starting_structure": "a calculated one from the Alexandria database"}, "values": {"electron_mass_mₑ": null, "hole_mass_mₑ": null}, "ground_state": {"method": "r²SCAN+rVV10", "program": "dft", "energy_above_hull_meV_per_atom": 26, "magnetic_order": "antiferromagnetic"}, "notes_on_the_results": {"notes": ["Electrons: 0.62 mₑ at 3° from a, 1.37 along b and 3.09 at 3° from the normal to the ab plane, with a harmonic mean of 1.12. Their density-of-states mass, with all bands and valleys, is 2.10 mₑ. At the edge's own wavevector, the next band of its spin lies 0.08 eV higher. Among the states within 0.1 eV of the edge, that vertical distance falls to about 0.02 eV.", "Holes: 0.95 mₑ along b, 2.26 at 7° from [101] and 3.79 at 19° from [10−1], with a harmonic mean of 1.70. Their density-of-states mass, with all bands and valleys, is 2.60 mₑ. At the edge's own wavevector, the next band of its spin lies 1.41 eV lower. Among the states within 0.1 eV of the edge, that vertical distance falls to about 0.80 eV.", "The magnetic cell is twice as large as the crystal's primitive cell. That folds the bands, so the next band can be the same one, brought from another wavevector.", "With a gap under 0.1 eV the masses are unsure, since a slight error in the levels could close it, or change a light mass greatly.", "The remaining notes are on the crystal's structure and ground state.", "The ground state's band edges weren't searched for again with spin–orbit coupling, so its gap with that may be too wide.", "Calculated moments can open a gap as narrow as this crystal's in one that is really a metal, as r²SCAN's do in TaSe₂, though a real gap may also be wider."]}, "run_times": {"this_property": ["r²SCAN+rVV10 single point with band energies, 6 runs (22 atoms, 192 k-points, spin-polarised): from 44 s (bands at 1 k-point) to 6.8 min (bands at 320 k-points) on 16 vCPUs, summing to 22 min.", "BoltzTraP2, band interpolation and Boltzmann transport (22 atoms, 12 bands, 521 irreducible k-points): 7 s on 4 vCPUs (AMD EPYC).", "Together these used 5.8 vCPU-hours."]}}